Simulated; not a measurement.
{"formula": "RbCu2MoBr8", "space_group": "P-1", "property": "magnetic ground state among collinear orders", "method": {"name": "r²SCAN+U+rVV10 (U = 2.7 eV on Mo)", "program": "dft", "known_error": "On oxides and halides with a U in our tests, it told rightly whether a magnet has a net moment or is an antiferromagnet in 158 of 184, missed measured ordered moments by 0.3 μB on average, and gave an order to 10 of 11 that really have none. Its competing phases and elements may have used any of our builds. Put on one zero, their energies agreed within 0.13 meV per atom in nine of ten, but about one magnetic run in fifty ended in another state."}, "notes": ["The moments are spins alone, and a site's is that within a sphere whose radius is about 0.4 of its atom's shortest bond. That holds only a third to three quarters of a 4d or 5d ion's spin.", "A label such as Br2 counts that element's sites, in the structure's order.", "r²SCAN binds monovalent Cu in halides too weakly against divalent Cu and the metal, by 0.3 to 0.5 eV for each Cu atom in our tests against measurement. So it makes the real CuCl, CuBr and CuI unstable, and halides with less Cu too stable."], "caution": "Some of these results are doubtful; see the notes after them.", "values": {"magnetic_order": "antiferromagnetic", "kind_of_order_is_decided_in_this_method": true, "net_moment_μB_per_formula_unit": 0.0, "site_moments_μB": {"Cu": [0.48, -0.48], "Mo": [2.3, -2.3], "Br2": [0.08, -0.08], "Br3": [0.09, -0.09]}, "list_of_orders": [{"order": "the ground state's order (spins opposed in all of the Mo–Mo pairs at 6.31 Å, none at 6.80 Å and none at 8.93 Å)", "energy_meV_per_magnetic_atom": -14.1}, {"order": "spins opposed in none of the Mo–Mo pairs at 6.31 Å, none at 6.80 Å and all at 8.93 Å", "energy_meV_per_magnetic_atom": -10.7}, {"order": "spins opposed in all of the Mo–Mo pairs at 6.31 Å, all at 6.80 Å and all at 8.93 Å", "energy_meV_per_magnetic_atom": -8.3}, {"order": "spins opposed in none of the Mo–Mo pairs at 6.31 Å, all at 6.80 Å and none at 8.93 Å", "energy_meV_per_magnetic_atom": -7.0}, {"order": "parallel spins on Mo with Cu opposed", "energy_meV_per_magnetic_atom": 0}]}, "structure": {"cell": {"a": 6.313, "b": 6.797, "c": 8.932, "alpha": 107.2, "beta": 100.41, "gamma": 86.08}, "sites": [["Rb", "1a", 0, 0, 0], ["Cu", "2i", 0.5636, 0.5044, 0.2063], ["Mo", "1g", 0, 0.5, 0.5], ["Br", "2i", 0.1383, 0.5101, 0.2408], ["Br", "2i", 0.2847, 0.7678, 0.6787], ["Br", "2i", 0.2952, 0.2288, 0.5519], ["Br", "2i", 0.5082, 0.7538, 0.0548]], "relaxed_in": "r²SCAN+U+rVV10 (U = 2.7 eV on Mo)", "starting_structure": "a calculated one from the Alexandria database"}, "ground_state": {"method": "r²SCAN+U+rVV10", "program": "dft", "energy_above_hull_meV_per_atom": 45}, "notes_on_the_results": {"notes": ["By their coarse meshes of k-points, the list's energies can be several meV off.", "The crystal's relaxation moved far from the starting structure.", "Spins are opposed in all of the Mo–Mo pairs at 6.31 Å and in none at 6.80 Å. The spins form alternating (100) layers, 6.2 Å apart.", "This is the lowest state found from 14 collinear starts. The list's distances and energies, per Mo, are from rougher runs with fewer k-points, on the structure relaxed from parallel spins. With the two compared states relaxed and with the full k-points, this state lies 16.3 meV per Mo below the state whose large Mo spins are parallel. The list leaves out further states, from −2.6 up.", "A run that starts from free atoms' orbitals, with high parallel spins, ends instead in another insulating state. That lies 4 meV per atom above the lowest state that a search of the orbitals finds, with both on a starting guess that a learned potential had relaxed and DFT hadn't.", "The gap in r²SCAN+U+rVV10 may be too narrow, but a U on Mo or W can also open a gap in a crystal that is really a metal."]}}